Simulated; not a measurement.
{"formula": "Sc6GaAs2Se3", "space_group": "C2/m", "property": "electric field gradients and quadrupole couplings", "method": {"name": "r²SCAN", "program": "dft", "known_error": "In our tests on 74 crystals, 83 quadrupole couplings of various elements lay typically 10% from the measured ones, and within 25% four times in five, though small ones can be far off."}, "notes": ["The gradients are for atoms at rest. Vzz is the tensor's principal value of largest size. A coupling is the size of eQVzz/h, for the isotope's tabulated quadrupole moment Q (Stone, IAEA, INDC(NDS)-0833, 2021). A site's number counts its element's sites in the structure's order."], "caution": "Some of these results are doubtful; see the notes after them.", "values": {"sites": {"Sc1": {"Vzz_1e21_V_per_m2": -1.39, "asymmetry": 0.09, "isotope": "45Sc", "quadrupole_coupling_size_MHz": 7.39, "highest_NQR_line_MHz": 1.58}, "Sc2": {"Vzz_1e21_V_per_m2": 0.19, "asymmetry": 0.11, "isotope": "45Sc", "quadrupole_coupling_size_MHz": 1.01, "highest_NQR_line_MHz": 0.217}, "Sc3": {"Vzz_1e21_V_per_m2": 1.17, "asymmetry": 0.1, "isotope": "45Sc", "quadrupole_coupling_size_MHz": 6.21, "highest_NQR_line_MHz": 1.33}, "Ga": {"Vzz_1e21_V_per_m2": 4.9, "asymmetry": 0.36, "isotope": "69Ga", "quadrupole_coupling_size_MHz": 20.3, "highest_NQR_line_MHz": 10.3}, "As": {"Vzz_1e21_V_per_m2": 0.51, "asymmetry": 0.45, "Vzz_axis": "at 46° to its shortest bond (to Sc)", "isotope": "75As", "quadrupole_coupling_size_MHz": 3.8, "highest_NQR_line_MHz": 1.97}, "Se1": {"Vzz_1e21_V_per_m2": -1.72, "asymmetry": 0.86}, "Se2": {"Vzz_1e21_V_per_m2": 0.68, "asymmetry": 0.35}}}, "structure": {"cell": {"a": 16.97, "b": 3.837, "c": 7.833, "beta": 103.78}, "sites": [["Sc", "4i", 0.1623, 0, 0.0877], ["Sc", "4i", 0.1705, 0, 0.5758], ["Sc", "4i", 0.4988, 0, 0.7551], ["Ga", "2a", 0, 0, 0], ["As", "4i", 0.3335, 0, 0.6661], ["Se", "2c", 0, 0, 0.5], ["Se", "4i", 0.3314, 0, 0.1684]], "relaxed_in": "r²SCAN", "starting_structure": "a calculated one from the Alexandria database"}, "ground_state": {"method": "r²SCAN", "program": "dft", "energy_above_hull_meV_per_atom": 34, "magnetic_order": "none"}, "notes_on_the_results": {"notes": ["At As, a coarser mesh of k-points changes the gradient by 13%.", "By Löwdin's projections, As's p orbital along the axis of Vzz holds 1.40 electrons, and the two across it 1.38 each on average. These counts move charge from anions to cations, so they compare only between sites with like neighbours, and to about 0.03 electron. In our tests an imbalance of under 0.2 electron followed the gradient poorly.", "At Sc1, Sc2, Sc3, Ga, Se1 and Se2, a coarser mesh of k-points may change the gradient by up to a quarter, or by 0.04 × 10²¹ V/m² where it is small.", "Where the asymmetry is near 1, Vzz's sign and axis say little."]}, "run_times": {"this_property": ["r²SCAN single point with electric field gradients, 2 runs (12 atoms): 15 s (405 k-points) and 33 s (864 k-points) on 16 vCPUs (AMD EPYC).", "r²SCAN single point (12 atoms, 405 k-points): 23 s on 16 vCPUs (AMD EPYC).", "Together these used 19 vCPU-minutes."]}}